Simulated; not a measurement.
{"material": "Al3Lu", "space_group": "Pm-3m (221)", "method": "Plane-wave PAW DFT in our DFT code, on a perfect, fully ordered crystal, which may really be disordered, or stable only at another pressure or temperature. The main method, r²SCAN, relaxed it at 0 K within its space group, and searched its primitive cell for a lower electronic or magnetic state. Its Fermi surface is in r²SCAN, PBEsol, LAK (the meta-GGA of Lebeda, Aschebrock and Kümmel), HSE06 and r²SCAN with spin–orbit coupling, all from that structure and any moments, with no further search. Spin–orbit coupling is left out unless it's named. The interpolated bands were cut into sheets at a row of energies, for a thermal mean at 295 K, and Chambers's formula was summed over the electrons' semiclassical orbits on them, without magnetic breakdown. Except in any section on phonons, the scattering isn't calculated. Every state is assumed to have either the same mean free path λ or the same relaxation time, whose size then cancels from the weak-field Hall coefficient.", "definitions": "The Hall tensor R is that of E = (R B) × J, and is negative for electrons. Its mean is a third of its trace. The Hall density is 1/|eR|, from that mean, and counts the carriers only for a single round pocket. ρλ is the resistivity times an equal path, and its mean is that of the mean conductivity. The Hall mobility is the size of the mean R over the mean resistivity, so in an anisotropic metal it mixes directions. It's left out where the anisotropy is extreme, or puts it above the mobility for every choice of axes. The ballistic conductance is per area of the named plane. x lies along a, y in the plane of a and b, and z at right angles to both.", "tests": "Our tests, as shares of a Hall tensor's largest component (or of 0.5e-10 m³/C, if that is more), for assumed scattering: in the main method, finer meshes and sheets moved about 4,000 metals' tensors at 0 K by a median 0.3%, about one in 100 by over 10%, and the worst by 56%. Our own sum over the triangles stands in for the orbits where the usual sheets failed, where ρλ differs over tenfold between directions, or where the tensors at 0 and 295 K lie very far apart. In PBEsol, VASP with BoltzTraP2 repeated 131 cells of up to 8 atoms within a median 2.5% for equal paths and 5% for equal times, though a tenth were over about 20% off, and the worst 73%. The finer settings moved the mean transverse magnetoresistance at 100 T nm by a median 0.3% of itself and up to 20%, where it's over 0.001%. HSE06's k-mesh is twice as coarse as the others', and neither it nor the phonons' meshes were tested.", "lab_check": "Our Hall coefficients missed their lab check, which was fixed beforehand for equal paths. In 15 nonmagnetic compounds at room temperature, two of them silicides and none an aluminide, the main method's differed from the measured ones by a median 59%, with one sign wrong, and 5 of 14 elements' signs were wrong too. For equal times the compounds' differed by 57%, with no sign wrong. With the phonons' own scattering they differed by 39%, with no sign wrong, in the 14 that gave a value. Most of the measurements are of films or were read off figures, and three doubtful ones were left out. Other studies of three of our worst misses, which we looked for only afterwards, differ from those used by up to tenfold and lie nearer to ours, so these figures may overstate our errors up to twofold.", "series": ["The Al–Lu system: Hall coefficients", "Crystals in Pm-3m with 3 Al and 1 X in the primitive cell: Hall coefficients", "Crystals in Pm-3m with 1 Lu and 3 X in the primitive cell: Hall coefficients"], "with_the_phonons'_scattering": {"method": "The linearised Boltzmann equation was solved at 295 K, at each functional's own 0 K lattice and without spin–orbit coupling, with harmonic phonons and their couplings from density-functional perturbation theory. It leaves out thermal expansion, anharmonicity, defects and all other scattering. The mean free path is ρλ over the resistivity, averaged over three axes.", "by_method": {"r²SCAN": {"Hall_coefficient_1e-10_m3_C": -2.06, "resistivity_uohm_cm": 6.78, "mean_free_path_nm": 19.5, "Hall_mobility_cm2_V_s": 30.0, "cell_lengths_A": [4.16, 4.16, 4.16]}, "PBEsol": {"Hall_coefficient_1e-10_m3_C": -2.24, "resistivity_uohm_cm": 7.38, "mean_free_path_nm": 17.1, "Hall_mobility_cm2_V_s": 30.0, "cell_lengths_A": [4.144, 4.144, 4.144]}, "RPBE": {"Hall_coefficient_1e-10_m3_C": -2.61, "resistivity_uohm_cm": 9.13, "mean_free_path_nm": 13.7, "Hall_mobility_cm2_V_s": 29.0, "cell_lengths_A": [4.223, 4.223, 4.223]}}, "the_resistivity's_lab_check": "This method missed its lab check. At room temperature the main method differed from the measured phonon-limited resistivities of 10 compounds by a factor of 1.6 on average (7 too low). Studies of one compound can differ by 70%. It differed from 16 less certain values, most of which include defects' resistance, by a factor of 1.9 on average (15 too low)."}, "Hall_coefficient_at_295_K_for_assumed_scattering_1e-10_m3_C": {"r²SCAN": {"equal_mean_free_paths": -0.884, "equal_relaxation_times": -2.56}, "PBEsol": {"equal_mean_free_paths": -1.38, "equal_relaxation_times": -2.67}, "LAK": {"equal_mean_free_paths": -0.579, "equal_relaxation_times": -2.57}, "HSE06": {"equal_mean_free_paths": -1.19, "equal_relaxation_times": -2.56}, "r²SCAN with spin–orbit coupling": {"equal_mean_free_paths": -0.68, "equal_relaxation_times": -2.61}}, "its_mean_for_equal_paths": {"sign": "All 5 methods with a value have it negative, though they share that assumption.", "range_across_methods_1e-10_m3_C": 0.801, "as_percent_of_their_mean_size": 85.0}, "from_that_mean": {"r²SCAN": {"sign": "as of electrons", "Hall_density_1e22_per_cm3": 7.06, "Hall_density_per_atom": 1.27, "Hall_mobility_for_each_nm_of_path_cm2_V_s": 0.667}, "PBEsol": {"sign": "as of electrons", "Hall_density_1e22_per_cm3": 4.54, "Hall_density_per_atom": 0.817, "Hall_mobility_for_each_nm_of_path_cm2_V_s": 1.09}, "LAK": {"sign": "as of electrons", "Hall_density_1e22_per_cm3": 10.8, "Hall_density_per_atom": 1.94, "Hall_mobility_for_each_nm_of_path_cm2_V_s": 0.435}, "HSE06": {"sign": "as of electrons", "Hall_density_1e22_per_cm3": 5.26, "Hall_density_per_atom": 0.947, "Hall_mobility_for_each_nm_of_path_cm2_V_s": 0.898}, "r²SCAN with spin–orbit coupling": {"sign": "as of electrons", "Hall_density_1e22_per_cm3": 9.18, "Hall_density_per_atom": 1.65, "Hall_mobility_for_each_nm_of_path_cm2_V_s": 0.511}}, "by_band_in_r²SCAN_for_equal_paths": {"about": "The bands near the Fermi level, upwards in energy, but for those with next to no part. Two that a screw axis sticks together on a face of the zone count as one.", "bands": [{"percent_of_the_conductivity": 65.9, "part_of_the_mean_Hall_coefficient_1e-10_m3_C": 0.441}, {"percent_of_the_conductivity": 34.1, "part_of_the_mean_Hall_coefficient_1e-10_m3_C": -1.32}]}, "magnetoresistance": {"about": "The rise of the resistivity in a field, in % and to no finer than 0.001, for equal paths. It depends only on the field times the path. A mean is over fields and currents along x, y and z. These values have no lab check.", "transverse_mean": {"r²SCAN": {"100 T nm": 0.74, "1000 T nm": 20.0}, "PBEsol": {"100 T nm": 1.3, "1000 T nm": 26.0}, "LAK": {"100 T nm": 0.58, "1000 T nm": 19.0}, "HSE06": {"100 T nm": 0.82, "1000 T nm": 21.0}, "r²SCAN with spin–orbit coupling": {"100 T nm": 0.71, "1000 T nm": 20.0}}, "longitudinal_mean": {"r²SCAN": {"100 T nm": 0.4, "1000 T nm": 13.0}, "PBEsol": {"100 T nm": 0.77, "1000 T nm": 15.0}, "LAK": {"100 T nm": 0.34, "1000 T nm": 12.0}, "HSE06": {"100 T nm": 0.41, "1000 T nm": 12.0}, "r²SCAN with spin–orbit coupling": {"100 T nm": 0.39, "1000 T nm": 13.0}}}, "Fermi_surface": {"r²SCAN": {"rho_lambda_1e-16_ohm_m2": 13.3, "mean_speed_1e5_m_s": 10.4, "ballistic_conductance_1e15_S_m2": {"(001)": 0.574, "(110)": 0.569, "(111)": 0.544}}, "PBEsol": {"rho_lambda_1e-16_ohm_m2": 12.6, "mean_speed_1e5_m_s": 9.48, "ballistic_conductance_1e15_S_m2": {"(001)": 0.603, "(110)": 0.6, "(111)": 0.577}}, "LAK": {"rho_lambda_1e-16_ohm_m2": 13.3, "mean_speed_1e5_m_s": 10.8, "ballistic_conductance_1e15_S_m2": {"(001)": 0.572, "(110)": 0.566, "(111)": 0.541}}, "HSE06": {"rho_lambda_1e-16_ohm_m2": 13.2, "mean_speed_1e5_m_s": 11.3, "ballistic_conductance_1e15_S_m2": {"(001)": 0.577, "(110)": 0.571, "(111)": 0.546}}, "r²SCAN with spin–orbit coupling": {"rho_lambda_1e-16_ohm_m2": 13.3, "mean_speed_1e5_m_s": 10.4, "ballistic_conductance_1e15_S_m2": {"(001)": 0.572, "(110)": 0.566, "(111)": 0.541}}}, "at_0_K": {"Hall_coefficient_1e-10_m3_C": {"r²SCAN": {"equal_mean_free_paths": -0.924, "equal_relaxation_times": -2.54}}, "largest_change_of_a_component_with_finer_meshes_and_sheets_in_r²SCAN": {"equal_mean_free_paths": {"1e-10_m3_C": 0.001, "percent_of_the_largest_component": 0.1}, "equal_relaxation_times": {"1e-10_m3_C": 0.0, "percent_of_the_largest_component": 0.0}}}, "copper_calculated_likewise": {"Hall_coefficient_at_295_K_1e-10_m3_C": {"with_the_phonons'_scattering": {"r²SCAN": -0.399, "PBEsol": -0.389, "RPBE": -0.477}, "equal_mean_free_paths": {"r²SCAN": -0.357, "PBEsol": -0.358, "LAK": -0.35, "HSE06": -0.375}, "equal_relaxation_times": {"r²SCAN": -0.452, "PBEsol": -0.453, "LAK": -0.444, "HSE06": -0.472}}, "transverse_magnetoresistance_at_100_T_nm_percent": {"r²SCAN": 0.027, "PBEsol": 0.027, "LAK": 0.027, "HSE06": 0.028}}, "structure_in_r²SCAN": {"conventional_cell": {"lengths_A": [4.1599, 4.1599, 4.1599], "angles_deg": [90.0, 90.0, 90.0]}, "primitive_vectors_A": [[4.1599, 0.0, 0.0], [0.0, 4.1599, 0.0], [0.0, 0.0, 4.1599]], "fractional_sites": [["Lu", 0.0, 0.0, 0.0], ["Al", 0.0, 0.5, 0.5], ["Al", 0.5, 0.5, 0.0], ["Al", 0.5, 0.0, 0.5]]}, "run_times": ["r²SCAN relaxation of the crystal, with a search for lower electronic states, in our DFT code (4 atoms): 17 s on 16 vCPUs (AMD EPYC).", "r²SCAN Fermi sheets at 295 K, with their orbits in a magnetic field, in our DFT code (4 atoms): 86 s on 16 vCPUs (AMD EPYC).", "r²SCAN Fermi sheets at 0 K, with their orbits in a magnetic field, in our DFT code, 2 runs (4 atoms): 18 to 23 s each on 16 vCPUs (Intel Xeon).", "PBEsol Fermi sheets at 295 K, with their orbits in a magnetic field, in our DFT code (4 atoms): 344 s on 16 vCPUs (Intel Xeon).", "LAK Fermi sheets at 295 K, with their orbits in a magnetic field, in our DFT code (4 atoms): 139 s on 16 vCPUs (Intel Xeon).", "HSE06 Fermi sheets at 295 K, with their orbits in a magnetic field, in our DFT code (4 atoms): 118 s on 16 vCPUs (Intel Xeon).", "r²SCAN with spin–orbit coupling Fermi sheets at 295 K, with their orbits in a magnetic field, in our DFT code (4 atoms): 56 s on 16 vCPUs (AMD EPYC).", "r²SCAN phonons and their Hall coefficient, in our DFT code (4 atoms): 843 s on 32 vCPUs (Intel Xeon).", "PBEsol relaxation of the crystal, with a search for lower electronic states, in our DFT code (4 atoms): 15 s on 32 vCPUs (AMD EPYC).", "PBEsol phonons and their Hall coefficient, in our DFT code (4 atoms): 231 s on 32 vCPUs (AMD EPYC).", "RPBE relaxation of the crystal, with a search for lower electronic states, in our DFT code (4 atoms): 17 s on 32 vCPUs (AMD EPYC).", "RPBE phonons and their Hall coefficient, in our DFT code (4 atoms): 144 s on 32 vCPUs (AMD EPYC)."]}